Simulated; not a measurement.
{"material": "amorphous Sn₄₃In₂₅Ge₂₁Ga₁₁ oxide", "family": "amorphous oxide semiconductors", "design": {"base": "Sn", "second": "Ge", "second_percent": 21, "third": "Ga", "third_percent": 11, "fourth": "In", "fourth_percent": 25}, "nominal_atomic_percent": {"Ga": 3.9, "Ge": 7.45, "In": 8.87, "O": 64.54, "Sn": 15.25}, "method": "One cell of this glass, which learned potentials quenched from the melt and DFT then relaxed. One cell's values scatter about the glass's. Springs kept the hot anions from pairing. So fast a quench leaves more disorder than a real glass has, and the composition may really crystallise or unmix. VASP then calculated the cells in r²SCAN+rVV10 at one k-point, without spin. A cell counts as relaxed if no force is over 0.15 eV/Å. A learned potential proposes how the ions follow a strain or a field, and directions in which it slides are pinned. That can leave one cell's modulus a fifth too high. The moduli are Voigt's averages, an upper bound. Neighbours are counted within 1.32 times the cation's usual distance to its three nearest anions, and their means are over the cations. The mean bond length averages each kind of bond's median. The formation energy is from the elements' crystals and molecules, whose runs had their own cutoff and k-meshes, with no correction. The electrons' responses are plain r²SCAN's. ε∞ is from our DFT code, by perturbation theory on a 3×3×3 mesh, with the cells as VASP had relaxed them. The ions' part of κ is VASP's, with Born charges from a finite field at one k-point. The spectrum is VASP's, of independent electrons on a 3×3×3 mesh, with the empty bands raised by HSE06's shift. Tauc's line is fitted where α is 30,000 to 200,000 per cm, and no gap is given where it ends well below the cells' lowest transitions. The index is at 633 nm, from our DFT code's ε∞, with that spectrum's dispersion.", "check_against_measurements": {"summary": "Against measurements on dense films and bulk glasses of oxides and oxynitrides, this method's mean error, and its root-mean-square error in a change, were: density 1% low and 5% (45 cases); Young's modulus 18% low and 21% (29 cases); index 1% high and 3% (34 cases); dielectric constant κ 3% low and 37% (76 cases); Tauc gap 13% low and 23% (31 cases, and 1 with no value). Over amorphous materials of all sorts, they were 1% high and 2% for 50 bond lengths, and 1% high and 13% for 53 coordination numbers. No formation energy or thermal conductivity was compared. Those cases had ε∞ from VASP's finite field at one k-point, so the index and κ with our DFT code's ε∞ haven't been compared with measurements.", "properties": {"density": {"bar": "met", "least_change_taken_as_resolved": "12%"}, "Young's modulus": {"bar": "missed, with an error in a change of 21% (23% among films), against a bar of 11% and 64% for predicting no change", "least_change_taken_as_resolved": "26%"}, "refractive index": {"bar": "missed, with an error in a change of 4.1% among films, against a bar of 3.5% and 19% for predicting no change", "least_change_taken_as_resolved": "7%"}, "dielectric constant κ": {"bar": "missed, with an error in a change of 37% (45% among films), against a bar of 15% and 90% for predicting no change", "least_change_taken_as_resolved": "57%"}, "mean bond length": {"bar": "missed, with an error in a change of 2.7% among films, against a bar of 2% and 22% for predicting no change", "least_change_taken_as_resolved": "4%"}, "mean coordination number": {"bar": "missed, with an error in a change of 13% (15% among films), against a bar of 10% and 69% for predicting no change", "least_change_taken_as_resolved": "17%"}}}, "atoms_in_the_cell": {"Ga": 3, "Ge": 8, "In": 9, "O": 64, "Sn": 15}, "density_g_per_cm3": 5.994, "youngs_modulus_gpa": 100.935, "mean_coordination": 5.457, "mean_bond_length_angstrom": 2.026, "formation_energy_ev_per_atom": -1.768, "static_dielectric_constant": 12.738, "refractive_index": 2.027, "bulk_modulus_gpa": 101.937, "shear_modulus_gpa": 37.804, "electronic_dielectric_constant": 3.937, "hse06_gap_between_levels_at_gamma_ev": 2.546, "failures": [], "structure_from_the_learned_potential": {"cubic_cell_side_angstrom": 10.889, "positions_angstrom": {"Ga": [[6.668, 3.702, 7.006], [8.59, 5.602, 5.991], [7.307, 3.47, 10.182]], "Ge": [[10.619, 1.836, 6.119], [1.47, 7.93, 0.918], [8.693, 10.297, 4.36], [6.999, 7.549, 4.138], [3.89, 3.425, 9.337], [4.487, 9.194, 5.709], [10.852, 9.704, 6.206], [4.391, 4.163, 4.917]], "In": [[8.134, 1.274, 1.49], [0.483, 4.597, 5.491], [5.975, 10.028, 2.502], [5.341, 6.332, 7.659], [8.995, 0.693, 8.934], [5.937, 6.449, 1.294], [9.016, 8.771, 1.256], [10.761, 8.55, 8.919], [10.297, 3.812, 8.485]], "O": [[1.487, 6.185, 4.646], [10.744, 2.415, 10.159], [3.961, 7.749, 7.051], [5.788, 7.924, 2.823], [8.597, 4.647, 9.613], [8.051, 1.804, 10.439], [2.399, 7.838, 2.572], [6.273, 1.891, 6.282], [8.144, 2.936, 2.881], [4.953, 4.409, 6.537], [5.906, 8.065, 5.529], [10.666, 7.428, 1.207], [5.912, 1.291, 1.558], [7.038, 5.82, 3.712], [9.887, 4.571, 1.288], [8.121, 6.583, 1.375], [1.619, 4.247, 2.393], [9.674, 5.369, 4.36], [1.595, 7.928, 9.91], [4.848, 10.238, 7.036], [7.196, 10.529, 8.467], [7.199, 9.744, 0.682], [3.498, 2.121, 2.113], [2.812, 8.81, 5.08], [5.249, 7.622, 10.655], [1.406, 9.685, 1.303], [4.087, 10.049, 1.55], [5.603, 3.245, 3.921], [9.124, 7.838, 9.962], [2.849, 3.371, 4.766], [4.275, 5.205, 9.174], [7.182, 5.495, 7.323], [0.862, 8.413, 6.988], [10.28, 9.495, 4.585], [6.736, 4.252, 0.908], [10.515, 10.451, 9.736], [1.792, 0.364, 3.804], [0.223, 2.693, 4.551], [2.281, 0.916, 10.499], [9.481, 9.484, 7.398], [7.45, 10.217, 5.588], [4.416, 5.105, 1.877], [3.862, 2.186, 8.135], [2.325, 3.905, 10.071], [8.118, 8.852, 3.294], [9.709, 10.776, 1.478], [4.637, 10.17, 4.162], [10.087, 5.392, 7.036], [9.343, 2.066, 7.479], [8.246, 7.444, 5.597], [6.389, 2.917, 8.667], [2.309, 6.306, 0.73], [0.625, 0.364, 6.566], [0.622, 1.996, 1.747], [4.051, 5.83, 4.435], [4.715, 2.738, 10.735], [7.983, 3.758, 5.67], [1.962, 5.828, 7.627], [4.996, 10.875, 9.771], [0.289, 5.277, 9.986], [9.226, 1.091, 5.031], [6.572, 7.975, 8.381], [0.713, 3.105, 6.985], [7.515, 0.438, 3.369]], "Sn": [[7.546, 8.871, 6.953], [2.281, 7.156, 6.185], [0.737, 3.668, 0.582], [5.21, 3.233, 1.877], [2.817, 9.759, 3.143], [0.534, 0.473, 0.4], [4.018, 0.856, 0.474], [2.749, 5.848, 2.866], [5.49, 0.985, 7.95], [1.861, 2.29, 3.362], [6.142, 9.218, 9.93], [9.46, 6.042, 10.799], [2.273, 5.942, 9.589], [7.441, 2.149, 4.641], [8.6, 4.912, 2.793]]}}, "structure_relaxed_by_dft": {"cubic_cell_side_angstrom": 10.864, "positions_angstrom": {"Ga": [[6.669, 3.694, 6.994], [8.579, 5.599, 5.972], [7.284, 3.456, 10.167]], "Ge": [[10.602, 1.829, 6.113], [1.477, 7.916, 0.913], [8.683, 10.264, 4.34], [6.977, 7.529, 4.132], [3.869, 3.41, 9.307], [4.474, 9.175, 5.703], [10.843, 9.674, 6.185], [4.386, 4.17, 4.912]], "In": [[8.13, 1.289, 1.498], [0.495, 4.586, 5.479], [5.962, 10.006, 2.498], [5.332, 6.323, 7.642], [8.984, 0.691, 8.914], [5.908, 6.434, 1.281], [8.995, 8.75, 1.246], [10.743, 8.517, 8.893], [10.279, 3.809, 8.461]], "O": [[1.473, 6.179, 4.613], [10.707, 2.402, 10.133], [3.943, 7.737, 7.053], [5.765, 7.902, 2.81], [8.568, 4.636, 9.587], [8.023, 1.785, 10.418], [2.416, 7.824, 2.556], [6.253, 1.88, 6.263], [8.131, 2.936, 2.883], [4.945, 4.401, 6.536], [5.885, 8.033, 5.525], [10.642, 7.413, 1.185], [5.903, 1.29, 1.557], [7.016, 5.794, 3.722], [9.865, 4.557, 1.274], [8.096, 6.566, 1.372], [1.61, 4.235, 2.385], [9.669, 5.368, 4.34], [1.616, 7.921, 9.881], [4.83, 10.218, 7.035], [7.181, 10.514, 8.443], [7.175, 9.701, 0.672], [3.484, 2.11, 2.119], [2.793, 8.798, 5.067], [5.198, 7.601, 10.616], [1.4, 9.675, 1.305], [4.073, 10.021, 1.545], [5.588, 3.234, 3.919], [9.089, 7.822, 9.922], [2.83, 3.399, 4.742], [4.265, 5.192, 9.158], [7.176, 5.492, 7.309], [0.868, 8.372, 6.967], [10.274, 9.458, 4.561], [6.717, 4.246, 0.919], [10.497, 10.412, 9.715], [1.793, 0.367, 3.812], [0.217, 2.685, 4.539], [2.275, 0.941, 10.473], [9.466, 9.463, 7.377], [7.422, 10.182, 5.562], [4.399, 5.089, 1.895], [3.838, 2.165, 8.107], [2.304, 3.894, 10.044], [8.102, 8.825, 3.276], [9.683, 10.749, 1.476], [4.631, 10.156, 4.159], [10.079, 5.389, 7.024], [9.312, 2.071, 7.46], [8.238, 7.439, 5.582], [6.367, 2.9, 8.65], [2.293, 6.273, 0.728], [0.632, 0.359, 6.575], [0.604, 1.988, 1.745], [4.039, 5.848, 4.447], [4.702, 2.741, 10.715], [7.99, 3.744, 5.655], [1.974, 5.793, 7.593], [4.979, 10.857, 9.752], [0.286, 5.283, 9.942], [9.209, 1.072, 5.031], [6.556, 7.953, 8.371], [0.732, 3.093, 6.98], [7.497, 0.436, 3.358]], "Sn": [[7.537, 8.85, 6.942], [2.288, 7.129, 6.154], [0.732, 3.66, 0.58], [5.194, 3.222, 1.883], [2.814, 9.74, 3.143], [0.53, 0.472, 0.394], [4.007, 0.855, 0.477], [2.738, 5.835, 2.867], [5.482, 0.987, 7.937], [1.846, 2.286, 3.355], [6.112, 9.198, 9.905], [9.43, 6.03, 10.761], [2.271, 5.933, 9.559], [7.432, 2.132, 4.639], [8.583, 4.907, 2.784]]}}, "run_times": ["r²SCAN response to a field in our DFT code, 4 runs (96 to 101 atoms): 27 to 37 s each on one H100."]}